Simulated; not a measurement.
{"formula": "Ni2CoGe", "space_group": "I4/mmm", "property": "optical response and colour of a metal", "method": {"name": "r²SCAN", "program": "dft", "known_error": "In our tests on 21 metals, its reflectance near 633 nm missed the measured one by 4 percentage points in the median, but by 19 to 28 in copper, TiN and AuAl₂, and in an earlier test by 38 in VN."}, "notes": ["The spectrum is that of independent particles, without local fields or spin–orbit coupling. The free electrons' damping isn't calculated, but taken as 0.1 eV. The transitions between bands are smeared by 0.1 eV, and their lifetimes, which would smooth peaks and dips, are left out.", "A reflectance is a flat surface's at normal incidence, and the colour is that of its mirror reflection in daylight. They and ε are means over polarisations. The film is free-standing and has that mean ε, and the sunlight is AM1.5G. The sphere is far smaller than the wavelength, and a value for a range is a mean over photon energy.", "These are the figures of the magnetic order that is given, and can change much with that order. The plasma energy and colour can be far off if the moments are false.", "The lowest plasmon is taken as the first energy at which ε₁ rises through zero with an ε₂ under 2, or under 5 if that zero is sharp. The strongest peak of energy loss can lie far higher. Over 8 eV ε₁ often grazes zero, so the plasmon can be many eV wide, and another zero could have counted. Its energy hasn't been tested against measurement.", "The remaining notes are on the crystal's structure and ground state.", "r²SCAN puts the magnetic metals Cr, Fe and Co too low in energy beside many of their compounds, so one that has been made can seem unstable, most of all where that element is among its competing phases.", "r²SCAN can give a metal moments that are too large, or that the real one lacks, and can choose the wrong order."], "caution": "The crystal's structure or ground state is in some doubt; see the notes after the results.", "values": {"unscreened_plasma_energy_of_free_electrons_eV": 3.56, "least_unscreened_plasma_energy_over_polarisations_eV": 3.46, "polarisation_of_plasmon_and_onset": "none, as they are those of the mean ε", "lowest_plasmon_eV": 18.69, "interband_onset_eV": null, "reflectance_percent": {"450 nm": 57, "550 nm": 63, "633 nm": 65, "650 nm": 65}, "permittivity_at_633_nm": {"ε1": -9.6, "ε2": 26}, "interband_ε2": {"0.5 eV": 69, "0.75 eV": 73, "1 eV": 57, "1.25 eV": 39, "1.5 eV": 35, "2 eV": 25, "3 eV": 11, "5 eV": 8.1}, "plasmonic_quality_−ε1/ε2_at_633_nm": 0.37, "colour_CIELAB": {"L*": 83, "a*": 1, "b*": 6, "C*": 6}, "sunlight_absorbed_by_an_opaque_piece_percent": 35, "daylight_through_a_10_nm_film_percent": 21, "width_of_hyperbolic_range_eV": 0.0, "absorption_of_a_small_sphere_in_water_um2_per_um3": {"400 to 700 nm": 17, "700 to 1350 nm": 3.7}, "mean_interband_ε2_from_800_to_2500_nm": 54}, "structure": {"cell": {"a": 3.525, "c": 14.462}, "sites": [["Ni", "4c", 0, 0.5, 0], ["Ni", "4e", 0, 0, 0.1243], ["Co", "4d", 0, 0.5, 0.25], ["Ge", "4e", 0, 0, 0.3788]], "relaxed_in": "r²SCAN", "starting_structure": "a calculated one from the Alexandria database"}, "ground_state": {"method": "r²SCAN", "program": "dft", "energy_above_hull_meV_per_atom": 75, "magnetic_order": "ferromagnetic", "kind_of_order_is_decided_in_this_method": false}, "notes_on_the_results": {"notes": ["The free electrons' plasma energy is 3.56 eV (3.6 across c and 3.5 along c). The mean ε₁ first rises through zero at 0.54 eV, but with an ε₂ of 77 that is too damped to count as a plasmon. The lowest zero that is sharp, or has little loss, is the plasmon at 18.69 eV.", "Up to 8 eV, the mean ε₂ of the transitions between bands has a local peak of 9.8 at 5.4 eV. It is already over 1 at 0.3 eV, the lowest energy that is looked at, so no onset is given. A clear window, in which it stays under 1 just above the plasmon, is looked for only where the plasmon lies under 5 eV.", "At 633 nm, depending on the polarisation, it reflects 66% across c and 64% along c, a contrast of 2 points.", "The absorption of a small sphere of it in water has no strong, clear peak between 0.5 and 5 eV, but rises to 46 μm² per μm³ by 5 eV. The sphere's plasmon needs ε₁ near −3.5 and a small ε₂.", "From 5.51 eV to 5.67 eV, ε₁ is negative for one polarisation and positive for another, and that is the widest of several such stretches. But to count as hyperbolic it has to be larger in size than ε₂ in both, and no such range is 0.05 eV wide. Within that stretch it comes nearest at 5.59 eV, where ε is −0.26 + 9.2i across c and 0.24 + 9.2i along c.", "The remaining notes are on the crystal's structure and ground state.", "Another structure of this formula, one from Alexandria in space group P4/mmm, lies 6 meV per atom below the crystal.", "The magnetic order is undecided, since the lowest states are too close to rank with confidence."]}, "run_times": {"this_property": ["r²SCAN single point with independent-particle optics (8 atoms, 1,024 k-points, 512-point k-mesh for the optics, 130 bands, k·p interpolation between the k-points, spin-polarised): 5.6 min on 4 vCPUs (Intel Xeon)."]}}